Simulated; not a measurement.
{"formula": "Bi7Ta3O18", "space_group": "C2/m", "property": "infrared spectrum", "method": {"name": "r²SCAN, from the harmonic vibrations at Γ and the Born charges", "program": "dft", "known_error": "In our tests of r²SCAN on 200 measured infrared and Raman lines of 41 crystals, half of the frequencies were within 1.6% and nine in ten within 7%, soft ones worst, but no intensity was compared with a measurement."}, "notes": ["By symmetry, the optical modes are 46Ag + 35Bg, seen in Raman spectra alone; and 36Au + 48Bu, seen in infrared spectra alone.", "Only a few kinds of bond are examined in naming a mode's motion, so it may also stretch others.", "The lines are at their harmonic, transverse frequencies, and a negative one is imaginary. Stability away from Γ wasn't calculated. Intensities are areas, averaged over directions and for a mole of the formula as it's written. A relative one has the largest as 100, and is null where symmetry forbids the line. Brackets give the direction of the field that is absorbed. Only the main shares of the kinetic energy are given.", "The values leave out spin–orbit coupling.", "The remaining notes are on the crystal's structure and ground state.", "With spin–orbit coupling a gap in r²SCAN is usually too narrow, so it needn't be nearer the real one than the gap without."], "caution": "Some of these results are doubtful; see the notes after them.", "values": {"infrared_active_lines": 84, "strongest_line_cm-1": 134, "its_intensity_km_per_mol": 4856, "total_intensity_km_per_mol": 43048, "highest_polar_longitudinal_frequency_cm-1": 877, "lines": [{"frequency_cm-1": -15, "symmetry": "Bu (⊥ b)", "relative_intensity": 2, "raman_active": false, "kinetic_energy": "Bi 45%, O 28%, Ta 27%"}, {"frequency_cm-1": 13, "symmetry": "Bg", "relative_intensity": null, "raman_active": true, "kinetic_energy": "Bi 78%, O 21%"}, {"frequency_cm-1": 28, "symmetry": "Ag", "relative_intensity": null, "raman_active": true, "kinetic_energy": "Bi 72%, Ta 19%"}, {"frequency_cm-1": 29, "symmetry": "Bg", "relative_intensity": null, "raman_active": true, "kinetic_energy": "Bi 77%, Ta 16%"}, {"frequency_cm-1": 34, "symmetry": "Au (∥ b)", "relative_intensity": 0, "raman_active": false, "kinetic_energy": "Bi 87%"}, {"frequency_cm-1": 39, "symmetry": "Au (∥ b)", "relative_intensity": 0, "raman_active": false, "kinetic_energy": "Bi 76%, Ta 17%"}, {"frequency_cm-1": 45, "symmetry": "Bg", "relative_intensity": null, "raman_active": true, "kinetic_energy": "Bi 94%"}, {"frequency_cm-1": 48, "symmetry": "Au (∥ b)", "relative_intensity": 5, "raman_active": false, "kinetic_energy": "Bi 78%"}, {"frequency_cm-1": 48, "symmetry": "Bu (⊥ b)", "relative_intensity": 1, "raman_active": false, "kinetic_energy": "Bi 73%, Ta 23%"}, {"frequency_cm-1": 50, "symmetry": "Au (∥ b)", "relative_intensity": 1, "raman_active": false, "kinetic_energy": "Bi 76%, Ta 20%"}, {"frequency_cm-1": 54, "symmetry": "Ag", "relative_intensity": null, "raman_active": true, "kinetic_energy": "Bi 90%"}, {"frequency_cm-1": 56, "symmetry": "Bg", "relative_intensity": null, "raman_active": true, "kinetic_energy": "Bi 81%"}, {"frequency_cm-1": 57, "symmetry": "Bu (⊥ b)", "relative_intensity": 1, "raman_active": false, "kinetic_energy": "Bi 85%"}, {"frequency_cm-1": 60, "symmetry": "Ag", "relative_intensity": null, "raman_active": true, "kinetic_energy": "Bi 72%, O 27%"}, {"frequency_cm-1": 62, "symmetry": "Au (∥ b)", "relative_intensity": 3, "raman_active": false, "kinetic_energy": "Bi 51%, Ta 43%"}, {"frequency_cm-1": 62, "symmetry": "Bu (⊥ b)", "relative_intensity": 20, "raman_active": false, "kinetic_energy": "Bi 72%, O 19%"}, {"frequency_cm-1": 63, "symmetry": "Bg", "relative_intensity": null, "raman_active": true, "kinetic_energy": "Ta 55%, Bi 38%"}, {"frequency_cm-1": 66, "symmetry": "Ag", "relative_intensity": null, "raman_active": true, "kinetic_energy": "Bi 86%"}, {"frequency_cm-1": 67, "symmetry": "Bu (⊥ b)", "relative_intensity": 2, "raman_active": false, "kinetic_energy": "Bi 79%, Ta 15%"}, {"frequency_cm-1": 68, "symmetry": "Ag", "relative_intensity": null, "raman_active": true, "kinetic_energy": "Bi 97%"}, {"frequency_cm-1": 69, "symmetry": "Bg", "relative_intensity": null, "raman_active": true, "kinetic_energy": "Bi 51%, Ta 44%"}, {"frequency_cm-1": 69, "symmetry": "Au (∥ b)", "relative_intensity": 0, "raman_active": false, "kinetic_energy": "Bi 74%, Ta 21%"}, {"frequency_cm-1": 73, "symmetry": "Bu (⊥ b)", "relative_intensity": 5, "raman_active": false, "kinetic_energy": "Bi 73%, Ta 16%"}, {"frequency_cm-1": 74, "symmetry": "Au (∥ b)", "relative_intensity": 5, "raman_active": false, "kinetic_energy": "Ta 53%, Bi 41%"}, {"frequency_cm-1": 81, "symmetry": "Bu (⊥ b)", "relative_intensity": 6, "raman_active": false, "kinetic_energy": "Bi 90%"}, {"frequency_cm-1": 84, "symmetry": "Au (∥ b)", "relative_intensity": 1, "raman_active": false, "kinetic_energy": "Bi 50%, Ta 36%"}, {"frequency_cm-1": 86, "symmetry": "Ag", "relative_intensity": null, "raman_active": true, "kinetic_energy": "Bi 91%"}, {"frequency_cm-1": 87, "symmetry": "Ag", "relative_intensity": null, "raman_active": true, "kinetic_energy": "Bi 94%"}, {"frequency_cm-1": 91, "symmetry": "Bu (⊥ b)", "relative_intensity": 37, "raman_active": false, "kinetic_energy": "Bi 59%, O 33%"}, {"frequency_cm-1": 94, "symmetry": "Bg", "relative_intensity": null, "raman_active": true, "kinetic_energy": "O 51%, Bi 43%"}, {"frequency_cm-1": 97, "symmetry": "Ag", "relative_intensity": null, "raman_active": true, "kinetic_energy": "Bi 77%, O 19%"}, {"frequency_cm-1": 100, "symmetry": "Ag", "relative_intensity": null, "raman_active": true, "kinetic_energy": "Bi 86%"}, {"frequency_cm-1": 101, "symmetry": "Bg", "relative_intensity": null, "raman_active": true, "kinetic_energy": "Bi 47%, O 27%, Ta 26%"}, {"frequency_cm-1": 102, "symmetry": "Au (∥ b)", "relative_intensity": 30, "raman_active": false, "kinetic_energy": "O 43%, Bi 33%, Ta 25%"}, {"frequency_cm-1": 102, "symmetry": "Bu (⊥ b)", "relative_intensity": 0, "raman_active": false, "kinetic_energy": "Bi 70%, Ta 19%"}, {"frequency_cm-1": 108, "symmetry": "Ag", "relative_intensity": null, "raman_active": true, "kinetic_energy": "Bi 55%, O 36%"}, {"frequency_cm-1": 110, "symmetry": "Bg", "relative_intensity": null, "raman_active": true, "kinetic_energy": "Bi 54%, O 29%, Ta 17%"}, {"frequency_cm-1": 112, "symmetry": "Bu (⊥ b)", "relative_intensity": 13, "raman_active": false, "kinetic_energy": "Bi 60%, O 30%"}, {"frequency_cm-1": 112, "symmetry": "Ag", "relative_intensity": null, "raman_active": true, "kinetic_energy": "Bi 50%, O 45%"}, {"frequency_cm-1": 118, "symmetry": "Bu (⊥ b)", "relative_intensity": 2, "raman_active": false, "kinetic_energy": "Bi 86%"}, {"frequency_cm-1": 118, "symmetry": "Au (∥ b)", "relative_intensity": 3, "raman_active": false, "kinetic_energy": "Bi 68%, O 25%"}, {"frequency_cm-1": 119, "symmetry": "Bg", "relative_intensity": null, "raman_active": true, "kinetic_energy": "Bi 50%, O 33%, Ta 17%"}, {"frequency_cm-1": 123, "symmetry": "Bg", "relative_intensity": null, "raman_active": true, "kinetic_energy": "Bi 51%, O 47%"}, {"frequency_cm-1": 128, "symmetry": "Ag", "relative_intensity": null, "raman_active": true, "kinetic_energy": "Bi 82%"}, {"frequency_cm-1": 128, "symmetry": "Au (∥ b)", "relative_intensity": 5, "raman_active": false, "kinetic_energy": "O 78%, Ta 18%"}, {"frequency_cm-1": 128, "symmetry": "Ag", "relative_intensity": null, "raman_active": true, "kinetic_energy": "Bi 75%, O 19%"}, {"frequency_cm-1": 129, "symmetry": "Bu (⊥ b)", "relative_intensity": 8, "raman_active": false, "kinetic_energy": "O 63%, Bi 27%"}, {"frequency_cm-1": 134, "symmetry": "Au (∥ b)", "relative_intensity": 100, "raman_active": false, "kinetic_energy": "O 72%, Ta 22%"}, {"frequency_cm-1": 136, "symmetry": "Bu (⊥ b)", "relative_intensity": 7, "raman_active": false, "kinetic_energy": "Bi 52%, O 38%"}, {"frequency_cm-1": 140, "symmetry": "Bu (⊥ b)", "relative_intensity": 5, "raman_active": false, "kinetic_energy": "Bi 46%, Ta 27%, O 27%"}, {"frequency_cm-1": 147, "symmetry": "Bg", "relative_intensity": null, "raman_active": true, "kinetic_energy": "O 63%, Bi 34%"}, {"frequency_cm-1": 148, "symmetry": "Au (∥ b)", "relative_intensity": 52, "raman_active": false, "kinetic_energy": "O 66%, Ta 27%"}, {"frequency_cm-1": 148, "symmetry": "Bu (⊥ b)", "relative_intensity": 6, "raman_active": false, "kinetic_energy": "Bi 59%, O 32%"}, {"frequency_cm-1": 150, "symmetry": "Bg", "relative_intensity": null, "raman_active": true, "kinetic_energy": "Bi 48%, O 27%, Ta 25%"}, {"frequency_cm-1": 152, "symmetry": "Ag", "relative_intensity": null, "raman_active": true, "kinetic_energy": "Bi 74%, O 21%"}, {"frequency_cm-1": 157, "symmetry": "Au (∥ b)", "relative_intensity": 3, "raman_active": false, "kinetic_energy": "Ta 39%, O 36%, Bi 25%"}, {"frequency_cm-1": 158, "symmetry": "Bu (⊥ b)", "relative_intensity": 4, "raman_active": false, "kinetic_energy": "Bi 65%, O 25%"}, {"frequency_cm-1": 159, "symmetry": "Ag", "relative_intensity": null, "raman_active": true, "kinetic_energy": "O 46%, Bi 42%"}, {"frequency_cm-1": 163, "symmetry": "Ag", "relative_intensity": null, "raman_active": true, "kinetic_energy": "Bi 76%, O 22%"}, {"frequency_cm-1": 163, "symmetry": "Bg", "relative_intensity": null, "raman_active": true, "kinetic_energy": "O 61%, Ta 28%"}, {"frequency_cm-1": 167, "symmetry": "Au (∥ b)", "relative_intensity": 2, "raman_active": false, "kinetic_energy": "O 56%, Ta 39%"}, {"frequency_cm-1": 183, "symmetry": "Bu (⊥ b)", "relative_intensity": 9, "raman_active": false, "kinetic_energy": "O 51%, Ta 38%"}, {"frequency_cm-1": 185, "symmetry": "Ag", "relative_intensity": null, "raman_active": true, "kinetic_energy": "O 73%, Ta 16%"}, {"frequency_cm-1": 187, "symmetry": "Bu (⊥ b)", "relative_intensity": 0, "raman_active": false, "kinetic_energy": "O 50%, Ta 37%"}, {"frequency_cm-1": 189, "symmetry": "Bg", "relative_intensity": null, "raman_active": true, "kinetic_energy": "O 79%"}, {"frequency_cm-1": 189, "symmetry": "Au (∥ b)", "relative_intensity": 14, "raman_active": false, "kinetic_energy": "O 71%, Ta 25%"}, {"frequency_cm-1": 197, "symmetry": "Ag", "relative_intensity": null, "raman_active": true, "kinetic_energy": "Ta 55%, O 41%"}, {"frequency_cm-1": 197, "symmetry": "Au (∥ b)", "relative_intensity": 0, "raman_active": false, "kinetic_energy": "O 63%, Ta 26%"}, {"frequency_cm-1": 200, "symmetry": "Bu (⊥ b)", "relative_intensity": 77, "raman_active": false, "kinetic_energy": "O 77%, Ta 15%"}, {"frequency_cm-1": 210, "symmetry": "Au (∥ b)", "relative_intensity": 3, "raman_active": false, "kinetic_energy": "O 64%, Ta 32%"}, {"frequency_cm-1": 211, "symmetry": "Bg", "relative_intensity": null, "raman_active": true, "kinetic_energy": "O 86%"}, {"frequency_cm-1": 212, "symmetry": "Ag", "relative_intensity": null, "raman_active": true, "kinetic_energy": "O 57%, Ta 34%"}, {"frequency_cm-1": 214, "symmetry": "Bg", "relative_intensity": null, "raman_active": true, "kinetic_energy": "O 90%"}, {"frequency_cm-1": 220, "symmetry": "Bu (⊥ b)", "relative_intensity": 5, "raman_active": false, "kinetic_energy": "O 96%"}, {"frequency_cm-1": 223, "symmetry": "Ag", "relative_intensity": null, "raman_active": true, "kinetic_energy": "O 89%"}, {"frequency_cm-1": 226, "symmetry": "Au (∥ b)", "relative_intensity": 3, "raman_active": false, "kinetic_energy": "O 75%, Ta 22%"}, {"frequency_cm-1": 231, "symmetry": "Bu (⊥ b)", "relative_intensity": 7, "raman_active": false, "kinetic_energy": "O 82%"}, {"frequency_cm-1": 233, "symmetry": "Ag", "relative_intensity": null, "raman_active": true, "kinetic_energy": "O 96%"}, {"frequency_cm-1": 233, "symmetry": "Au (∥ b)", "relative_intensity": 1, "raman_active": false, "kinetic_energy": "O 57%, Ta 26%, Bi 17%"}, {"frequency_cm-1": 235, "symmetry": "Bu (⊥ b)", "relative_intensity": 5, "raman_active": false, "kinetic_energy": "O 69%, Ta 16%, Bi 15%"}, {"frequency_cm-1": 239, "symmetry": "Ag", "relative_intensity": null, "raman_active": true, "kinetic_energy": "O 90%"}, {"frequency_cm-1": 242, "symmetry": "Bu (⊥ b)", "relative_intensity": 6, "raman_active": false, "kinetic_energy": "O 57%, Ta 33%"}, {"frequency_cm-1": 244, "symmetry": "Au (∥ b)", "relative_intensity": 0, "raman_active": false, "kinetic_energy": "O 84%"}, {"frequency_cm-1": 246, "symmetry": "Ag", "relative_intensity": null, "raman_active": true, "kinetic_energy": "O 86%"}, {"frequency_cm-1": 246, "symmetry": "Bu (⊥ b)", "relative_intensity": 13, "raman_active": false, "kinetic_energy": "O 59%, Ta 32%"}, {"frequency_cm-1": 249, "symmetry": "Au (∥ b)", "relative_intensity": 3, "raman_active": false, "kinetic_energy": "O 91%"}, {"frequency_cm-1": 251, "symmetry": "Bu (⊥ b)", "relative_intensity": 33, "raman_active": false, "kinetic_energy": "O 71%, Ta 20%"}, {"frequency_cm-1": 255, "symmetry": "Bu (⊥ b)", "relative_intensity": 17, "raman_active": false, "kinetic_energy": "O 74%, Ta 17%"}, {"frequency_cm-1": 256, "symmetry": "Ag", "relative_intensity": null, "raman_active": true, "kinetic_energy": "O 97%"}, {"frequency_cm-1": 258, "symmetry": "Bg", "relative_intensity": null, "raman_active": true, "kinetic_energy": "O 88%"}, {"frequency_cm-1": 265, "symmetry": "Ag", "relative_intensity": null, "raman_active": true, "kinetic_energy": "O 93%"}, {"frequency_cm-1": 275, "symmetry": "Bg", "relative_intensity": null, "raman_active": true, "kinetic_energy": "O 91%"}, {"frequency_cm-1": 283, "symmetry": "Bu (⊥ b)", "relative_intensity": 4, "raman_active": false, "kinetic_energy": "O 67%, Ta 29%"}, {"frequency_cm-1": 284, "symmetry": "Ag", "relative_intensity": null, "raman_active": true, "kinetic_energy": "O 79%"}, {"frequency_cm-1": 285, "symmetry": "Au (∥ b)", "relative_intensity": 0, "raman_active": false, "kinetic_energy": "O 65%, Ta 32%"}, {"frequency_cm-1": 287, "symmetry": "Ag", "relative_intensity": null, "raman_active": true, "kinetic_energy": "O 91%"}, {"frequency_cm-1": 293, "symmetry": "Bu (⊥ b)", "relative_intensity": 4, "raman_active": false, "kinetic_energy": "O 94%"}, {"frequency_cm-1": 300, "symmetry": "Bu (⊥ b)", "relative_intensity": 21, "raman_active": false, "kinetic_energy": "O 87%"}, {"frequency_cm-1": 308, "symmetry": "Bu (⊥ b)", "relative_intensity": 11, "raman_active": false, "kinetic_energy": "O 75%, Ta 22%"}, {"frequency_cm-1": 315, "symmetry": "Bg", "relative_intensity": null, "raman_active": true, "kinetic_energy": "O 95%"}, {"frequency_cm-1": 315, "symmetry": "Ag", "relative_intensity": null, "raman_active": true, "kinetic_energy": "O 93%"}, {"frequency_cm-1": 317, "symmetry": "Bg", "relative_intensity": null, "raman_active": true, "kinetic_energy": "O 99%"}, {"frequency_cm-1": 317, "symmetry": "Au (∥ b)", "relative_intensity": 3, "raman_active": false, "kinetic_energy": "O 99%"}, {"frequency_cm-1": 320, "symmetry": "Bu (⊥ b)", "relative_intensity": 8, "raman_active": false, "kinetic_energy": "O 87%"}, {"frequency_cm-1": 326, "symmetry": "Ag", "relative_intensity": null, "raman_active": true, "kinetic_energy": "O 71%, Ta 27%"}, {"frequency_cm-1": 327, "symmetry": "Bg", "relative_intensity": null, "raman_active": true, "kinetic_energy": "O 99%"}, {"frequency_cm-1": 328, "symmetry": "Au (∥ b)", "relative_intensity": 0, "raman_active": false, "kinetic_energy": "O 99%"}, {"frequency_cm-1": 334, "symmetry": "Bg", "relative_intensity": null, "raman_active": true, "kinetic_energy": "O 98%"}, {"frequency_cm-1": 335, "symmetry": "Bu (⊥ b)", "relative_intensity": 12, "raman_active": false, "kinetic_energy": "O 88%"}, {"frequency_cm-1": 341, "symmetry": "Ag", "relative_intensity": null, "raman_active": true, "kinetic_energy": "O 95%"}, {"frequency_cm-1": 346, "symmetry": "Au (∥ b)", "relative_intensity": 0, "raman_active": false, "kinetic_energy": "O 96%"}, {"frequency_cm-1": 347, "symmetry": "Bg", "relative_intensity": null, "raman_active": true, "kinetic_energy": "O 98%"}, {"frequency_cm-1": 357, "symmetry": "Bu (⊥ b)", "relative_intensity": 5, "raman_active": false, "kinetic_energy": "O 91%"}, {"frequency_cm-1": 362, "symmetry": "Ag", "relative_intensity": null, "raman_active": true, "kinetic_energy": "O 93%"}, {"frequency_cm-1": 363, "symmetry": "Bu (⊥ b)", "relative_intensity": 3, "raman_active": false, "kinetic_energy": "O 94%"}, {"frequency_cm-1": 382, "symmetry": "Bu (⊥ b)", "relative_intensity": 0, "raman_active": false, "kinetic_energy": "O 95%"}, {"frequency_cm-1": 384, "symmetry": "Bg", "relative_intensity": null, "raman_active": true, "kinetic_energy": "O 98%"}, {"frequency_cm-1": 385, "symmetry": "Au (∥ b)", "relative_intensity": 0, "raman_active": false, "kinetic_energy": "O 98%"}, {"frequency_cm-1": 386, "symmetry": "Ag", "relative_intensity": null, "raman_active": true, "kinetic_energy": "O 97%"}, {"frequency_cm-1": 389, "symmetry": "Ag", "relative_intensity": null, "raman_active": true, "kinetic_energy": "O 97%"}, {"frequency_cm-1": 397, "symmetry": "Ag", "relative_intensity": null, "raman_active": true, "kinetic_energy": "O 92%"}, {"frequency_cm-1": 397, "symmetry": "Bu (⊥ b)", "relative_intensity": 9, "raman_active": false, "kinetic_energy": "O 92%"}, {"frequency_cm-1": 407, "symmetry": "Bu (⊥ b)", "relative_intensity": 3, "raman_active": false, "kinetic_energy": "O 99%"}, {"frequency_cm-1": 410, "symmetry": "Ag", "relative_intensity": null, "raman_active": true, "kinetic_energy": "O 98%"}, {"frequency_cm-1": 417, "symmetry": "Ag", "relative_intensity": null, "raman_active": true, "kinetic_energy": "O 99%"}, {"frequency_cm-1": 423, "symmetry": "Bu (⊥ b)", "relative_intensity": 3, "raman_active": false, "kinetic_energy": "O 99%"}, {"frequency_cm-1": 424, "symmetry": "Bu (⊥ b)", "relative_intensity": 20, "raman_active": false, "kinetic_energy": "O 98%"}, {"frequency_cm-1": 430, "symmetry": "Ag", "relative_intensity": null, "raman_active": true, "kinetic_energy": "O 99%"}, {"frequency_cm-1": 443, "symmetry": "Au (∥ b)", "relative_intensity": 12, "raman_active": false, "kinetic_energy": "O 99%", "motion": "stretches Ta–O"}, {"frequency_cm-1": 452, "symmetry": "Bg", "relative_intensity": null, "raman_active": true, "kinetic_energy": "O 99%", "motion": "stretches Ta–O"}, {"frequency_cm-1": 456, "symmetry": "Ag", "relative_intensity": null, "raman_active": true, "kinetic_energy": "O 97%"}, {"frequency_cm-1": 456, "symmetry": "Au (∥ b)", "relative_intensity": 6, "raman_active": false, "kinetic_energy": "O 99%", "motion": "stretches Ta–O"}, {"frequency_cm-1": 464, "symmetry": "Bu (⊥ b)", "relative_intensity": 24, "raman_active": false, "kinetic_energy": "O 97%"}, {"frequency_cm-1": 468, "symmetry": "Bg", "relative_intensity": null, "raman_active": true, "kinetic_energy": "O 98%"}, {"frequency_cm-1": 474, "symmetry": "Au (∥ b)", "relative_intensity": 0, "raman_active": false, "kinetic_energy": "O 98%", "motion": "stretches Ta–O"}, {"frequency_cm-1": 482, "symmetry": "Ag", "relative_intensity": null, "raman_active": true, "kinetic_energy": "O 98%"}, {"frequency_cm-1": 482, "symmetry": "Au (∥ b)", "relative_intensity": 37, "raman_active": false, "kinetic_energy": "O 99%", "motion": "stretches Ta–O"}, {"frequency_cm-1": 490, "symmetry": "Bu (⊥ b)", "relative_intensity": 2, "raman_active": false, "kinetic_energy": "O 97%"}, {"frequency_cm-1": 493, "symmetry": "Bg", "relative_intensity": null, "raman_active": true, "kinetic_energy": "O 98%", "motion": "stretches Ta–O"}, {"frequency_cm-1": 495, "symmetry": "Ag", "relative_intensity": null, "raman_active": true, "kinetic_energy": "O 97%"}, {"frequency_cm-1": 506, "symmetry": "Au (∥ b)", "relative_intensity": 11, "raman_active": false, "kinetic_energy": "O 98%", "motion": "stretches Ta–O"}, {"frequency_cm-1": 533, "symmetry": "Bu (⊥ b)", "relative_intensity": 3, "raman_active": false, "kinetic_energy": "O 97%"}, {"frequency_cm-1": 536, "symmetry": "Ag", "relative_intensity": null, "raman_active": true, "kinetic_energy": "O 97%"}, {"frequency_cm-1": 548, "symmetry": "Bg", "relative_intensity": null, "raman_active": true, "kinetic_energy": "O 100%", "motion": "stretches Ta–O"}, {"frequency_cm-1": 548, "symmetry": "Bu (⊥ b)", "relative_intensity": 26, "raman_active": false, "kinetic_energy": "O 97%"}, {"frequency_cm-1": 553, "symmetry": "Au (∥ b)", "relative_intensity": 6, "raman_active": false, "kinetic_energy": "O 100%", "motion": "stretches Ta–O"}, {"frequency_cm-1": 562, "symmetry": "Bu (⊥ b)", "relative_intensity": 34, "raman_active": false, "kinetic_energy": "O 97%"}, {"frequency_cm-1": 567, "symmetry": "Bg", "relative_intensity": null, "raman_active": true, "kinetic_energy": "O 99%", "motion": "stretches Ta–O"}, {"frequency_cm-1": 572, "symmetry": "Au (∥ b)", "relative_intensity": 16, "raman_active": false, "kinetic_energy": "O 99%", "motion": "stretches Ta–O"}, {"frequency_cm-1": 586, "symmetry": "Bg", "relative_intensity": null, "raman_active": true, "kinetic_energy": "O 100%", "motion": "stretches Ta–O"}, {"frequency_cm-1": 600, "symmetry": "Bu (⊥ b)", "relative_intensity": 25, "raman_active": false, "kinetic_energy": "O 97%"}, {"frequency_cm-1": 602, "symmetry": "Ag", "relative_intensity": null, "raman_active": true, "kinetic_energy": "O 96%"}, {"frequency_cm-1": 603, "symmetry": "Bg", "relative_intensity": null, "raman_active": true, "kinetic_energy": "O 97%", "motion": "stretches Ta–O"}, {"frequency_cm-1": 611, "symmetry": "Au (∥ b)", "relative_intensity": 4, "raman_active": false, "kinetic_energy": "O 97%", "motion": "stretches Ta–O"}, {"frequency_cm-1": 636, "symmetry": "Ag", "relative_intensity": null, "raman_active": true, "kinetic_energy": "O 99%", "motion": "stretches Ta–O"}, {"frequency_cm-1": 641, "symmetry": "Bg", "relative_intensity": null, "raman_active": true, "kinetic_energy": "O 99%", "motion": "stretches Ta–O"}, {"frequency_cm-1": 648, "symmetry": "Bu (⊥ b)", "relative_intensity": 3, "raman_active": false, "kinetic_energy": "O 95%", "motion": "stretches Ta–O"}, {"frequency_cm-1": 655, "symmetry": "Ag", "relative_intensity": null, "raman_active": true, "kinetic_energy": "O 95%"}, {"frequency_cm-1": 678, "symmetry": "Bu (⊥ b)", "relative_intensity": 22, "raman_active": false, "kinetic_energy": "O 97%", "motion": "stretches Ta–O"}, {"frequency_cm-1": 730, "symmetry": "Ag", "relative_intensity": null, "raman_active": true, "kinetic_energy": "O 98%", "motion": "stretches Ta–O"}, {"frequency_cm-1": 749, "symmetry": "Ag", "relative_intensity": null, "raman_active": true, "kinetic_energy": "O 99%", "motion": "stretches Ta–O"}, {"frequency_cm-1": 853, "symmetry": "Bg", "relative_intensity": null, "raman_active": true, "kinetic_energy": "O 100%", "motion": "stretches Ta–O"}, {"frequency_cm-1": 857, "symmetry": "Bu (⊥ b)", "relative_intensity": 17, "raman_active": false, "kinetic_energy": "O 99%", "motion": "stretches Ta–O"}, {"frequency_cm-1": 876, "symmetry": "Au (∥ b)", "relative_intensity": 0, "raman_active": false, "kinetic_energy": "O 100%", "motion": "stretches Ta–O"}, {"frequency_cm-1": 912, "symmetry": "Bg", "relative_intensity": null, "raman_active": true, "kinetic_energy": "O 100%", "motion": "stretches Ta–O"}]}, "structure": {"cell": {"a": 32.29, "b": 7.612, "c": 6.66, "beta": 93.68}, "sites": [["Bi", "4i", 0.0514, 0, 0.1481], ["Bi", "4i", 0.1467, 0, 0.8189], ["Bi", "4i", 0.2482, 0, 0.5236], ["Bi", "4i", 0.3387, 0, 0.1873], ["Bi", "4i", 0.4441, 0, 0.9041], ["Bi", "8j", 0.1454, 0.2476, 0.3386], ["Ta", "4e", 0.25, 0.25, 0], ["Ta", "8j", 0.0563, 0.2498, 0.6154], ["O", "4h", 0, 0.2228, 0.5], ["O", "4i", 0.0686, 0, 0.5549], ["O", "4i", 0.1159, 0, 0.1639], ["O", "4i", 0.1689, 0, 0.5078], ["O", "4i", 0.2652, 0, 0.9594], ["O", "4i", 0.3169, 0, 0.5115], ["O", "4i", 0.3811, 0, 0.9289], ["O", "4i", 0.4516, 0, 0.3316], ["O", "8j", 0.0515, 0.1981, 0.8923], ["O", "8j", 0.0719, 0.2887, 0.3142], ["O", "8j", 0.1191, 0.2904, 0.642], ["O", "8j", 0.1902, 0.2038, 0.921], ["O", "8j", 0.2396, 0.2012, 0.2851]], "relaxed_in": "r²SCAN", "starting_structure": "a calculated one from the Materials Project"}, "ground_state": {"method": "r²SCAN", "program": "dft", "energy_above_hull_meV_per_atom": 4, "magnetic_order": "none"}, "notes_on_the_results": {"notes": ["The Born charges, as means over directions and each element's atoms, are 4.52 for Bi, 7.83 for Ta and −3.06 for O. A line's dipole needn't follow from the mean Born charges, since their principal values run from 2.99 to 5.33 for Bi and from −7.42 to −1.27 for O.", "The lowest vibration at Γ, at 15i cm⁻¹, is too near zero to tell whether the crystal would distort.", "The remaining notes are on the crystal's structure and ground state.", "The ground state's band edges weren't searched for again with spin–orbit coupling, so its gap with that may be too wide.", "Without spin–orbit coupling, a wide gap in r²SCAN of an oxide of Bi is typically within about 10% of the measured edge of absorption."]}, "run_times": {"this_property": ["r²SCAN DFPT Γ-point phonons, permittivity and Born charges with their ground state (56 atoms, 25 k-points, further k-points of its own for the field's response): 9.6 min on 16 vCPUs (AMD EPYC)."]}}